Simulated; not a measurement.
{"formula": "AlSb", "space_group": "F-43m", "property": "surface energy and band edges", "of": {"face": "(1 1 0)", "termination": "AlSb, with AlSb at 2.18 Å beneath it as cut"}, "method": {"name": "r²SCAN+rVV10 on a slab, with HSE06 for the band edges that are marked so", "program": "dft", "known_error": "In our tests on ten faces, ionisation energies were on average 0.4 eV off in HSE06 and 0.8 in r²SCAN, and up to 1.1 and 1.7 too low (MgO), and seven faces' affinities 0.3 and 0.4 eV off on average, and up to 0.9 and 1.2; the surface energy is untested."}, "notes": ["The band edges are the crystal's own, and leave out the face's states in the gap.", "The cut breaks 7.5 Al–Sb (2.67 Å) bonds per nm², for the two new faces together.", "The slab is bare and stoichiometric. A learned potential (PET-OMat) chose its cut and starting positions, from which r²SCAN+rVV10 relaxed it, with its middle held. A reconstruction may have been missed.", "The remaining notes are on the crystal's structure and ground state.", "The gap in r²SCAN+rVV10 is typically 20 to 30% too narrow, by our tests.", "With spin–orbit coupling a gap in r²SCAN+rVV10 is usually too narrow, so it needn't be nearer the real one than the gap without."], "structure": {"cell": {"a": 6.159}, "sites": [["Al", "4a", 0, 0, 0], ["Sb", "4c", 0.25, 0.25, 0.25]], "relaxed_in": "r²SCAN+rVV10", "starting_structure": "a measured one from the Crystallography Open Database", "slab": {"atoms": 20, "thickness_A": 21.8, "surface_cell": {"a": 4.35, "b": 6.16, "gamma": 90.0}}}, "values": {"surface_energy_J_per_m2": 0.76, "ionisation_energy_eV": 5.06, "electron_affinity_eV": 3.63, "ionisation_energy_hse06_eV": 5.21, "electron_affinity_hse06_eV": 3.45, "gap_at_face_eV": 0.9, "empty_surface_states_below_conduction_bottom_eV": 0.54, "tensile_surface_stress_averaged_over_directions_N_per_m": 0.6, "outer_atoms_move_out_from_slab_middle_A": {"Al": -0.53, "Sb": 0.26}}, "measured": ["The measured ionisation energy is 5.22 eV, on the (110) face, from the photoelectric threshold, on a cleaved single crystal (Fischer, Physical Review, 1965).", "The measured electron affinity is 3.6 eV, on the (110) face, from photoelectric threshold and band gap, on a cleaved single crystal (Fischer, Physical Review, 1965).", "A measured value depends on the face, and on how clean and flat the surface was.", "Measured: electron affinity 3.65 eV (single crystal, (110) face, photoelectric threshold minus gap).", "Measured: ionisation energy 5.22 eV (single crystal, (110) face, 2e+17 carriers per cm³, 300 K, p-type, photoemission threshold).", "Measured: ionisation energy 5.22 eV ((110) face)."], "ground_state": {"method": "r²SCAN+rVV10", "program": "dft", "energy_above_hull_meV_per_atom": 0, "magnetic_order": "none"}, "notes_on_the_results": {"notes": ["The values leave out spin–orbit coupling, which takes the crystal's gap from 1.44 to 1.23 eV, and can move both band edges."]}, "run_times": {"this_property": ["The learned potential PET-OMat, first guess at the structure, which DFT may not use (2 atoms): 10 s on 4 vCPUs (AMD EPYC).", "The learned potential PET-OMat, screening and relaxations of candidate slabs, 4 runs (at most 128 atoms): from 21 s (1 face) to 61 s (7 faces) on 16 vCPUs (AMD EPYC), summing to 2.5 min.", "r²SCAN+rVV10 relaxation in a fixed cell, 4 runs (cell with vacuum): from 28 s (14 atoms, 12 k-points, 3 steps) to 1.9 min (20 atoms, 9 k-points, 6 steps) on 16 vCPUs, summing to 5.8 min.", "r²SCAN+rVV10 single point, 12 runs: from 4 s (2 atoms, 175 k-points) to 87 s (4 atoms, 1,976 k-points) on 4 vCPUs, summing to 5.7 min.", "r²SCAN+rVV10 single point, 12 runs: from 17 s (2 atoms, 3,588 k-points) to 11 min (60 atoms, 42 k-points, cell with vacuum) on 16 vCPUs, summing to 29 min.", "r²SCAN+rVV10 single point with band energies, 2 runs (cell with vacuum): 74 s (20 atoms, 35 k-points, bands at 26 k-points) and 2.1 min (28 atoms, 25 k-points, bands at 16 k-points) on 16 vCPUs (Intel Xeon).", "r²SCAN+rVV10 single point with band energies, 2 runs (2 atoms, bands at 1 k-point): 3 s (6×6×6 k-mesh) and 3 s (5×5×5 k-mesh) on 4 vCPUs (Intel Xeon).", "HSE06 single point with band energies (2 atoms, 6×6×6 k-mesh, bands at 3 k-points): 43 s on 16 vCPUs (Intel Xeon).", "HSE06 single point, 2 runs (cell with vacuum): 79 s (14 atoms, 12 k-points) and 3.3 min (20 atoms, 9 k-points) on 16 vCPUs.", "Together these used 13 vCPU-hours.", "These runs were for 6 cuts of its faces together."]}}